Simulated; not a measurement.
{"formula": "Nb3Si", "space_group": "I-4", "property": "dilute substitutional solute", "of": {"solute": "Ti"}, "method": {"name": "r²SCAN supercell, relaxed in a fixed cell and corrected for its strain", "program": "dft", "known_error": "In pure non-magnetic metals, plain r²SCAN missed 22 measured heats of solution by 0.13 eV on average and up to 0.5, 32 changes of volume by 0.6 Å³ and up to 3.8, with transition metals' the worst, and 18 bindings with a vacancy by 0.07 eV and up to 0.2, and all three heats at saturation were 0.3 to 0.7 eV too high; no compound was checked."}, "notes": ["One atom of Ti took the place of one of Nb or Si in a supercell of 48 atoms that repeats every 10.3 Å, and the atoms were relaxed in the fixed cell. Each of four unlike sites was calculated.", "An element's sites are numbered in the order in which the structure lists them."], "caution": "The crystal's structure or ground state is in some doubt; see the notes after the results.", "values": {"replaces": "Nb", "site": ["Nb", "8g", 0.014, 0.143, 0.2356], "heat_of_solution_from_its_element_eV": -0.22, "chemical_potential_of_the_replaced_atom_for_that_heat_from_its_element_eV": 0.0, "heat_of_solution_at_saturation_eV": 0.28, "change_of_volume_Å3_per_solute_atom": -1.1}, "structure": {"cell": {"a": 10.292, "c": 5.147}, "sites": [["Nb", "8g", 0.014, 0.143, 0.2356], ["Nb", "8g", 0.0822, 0.5968, 0.0124], ["Nb", "8g", 0.1926, 0.7165, 0.4961], ["Si", "8g", 0.0263, 0.2086, 0.7323]], "relaxed_in": "r²SCAN", "starting_structure": "a calculated one from the Materials Project"}, "ground_state": {"method": "r²SCAN", "program": "dft", "energy_above_hull_meV_per_atom": 47, "magnetic_order": "none"}, "notes_on_the_results": {"notes": ["Its heat of solution on Nb1 is −0.22 eV, counted from ω-Ti (space group P6/mmm, lower in r²SCAN than its usual form), so dissolving it gives off heat. By these energies the host lies above a mixture of other phases, and so can't grow in equilibrium. The conditions that those would set stand in for its growth, with a chemical potential, counted from the element at 0 K, of 0.00 eV for Nb. The heat would be −0.16 eV on Nb3, −0.05 eV on Nb2 and 1.27 eV on Si. At saturation the heat on Nb1 is 0.28 eV, with chemical potentials, counted from the elements at 0 K, of −0.50 eV for Ti and 0.00 eV for Nb, in equilibrium with solid Nb₅Si₃ from the Materials Project and solid TiNb₄Si₃ from our own calculations. That heat depends on how stable solid TiNb₄Si₃ really is, for which only a predicted structure was used. The higher the heat at saturation, the less dissolves. The host lies 47 meV per atom above its competing phases of other formulas, and is taken as level with them for the chemical potentials, which is a convention: setting them by the host and some of those phases could move a heat by many times that much.", "With the Ti on Nb1, relaxing moves the nearest atoms: 4 Si by 0.01 Å inwards on average; 4 Nb by 0.01 Å inwards on average. The Ti ends 0.04 Å off the site, and as nearest neighbours has 4 Si at 2.59 to 2.69 Å and 4 Nb at 2.92 to 3.08 Å. By the cell's stress and the host's bulk modulus, each atom of Ti would shrink the crystal by 1.1 Å³, or 6% of a mean atom's volume. The Ti has next to no moment.", "On Nb3 the Ti would change the volume by −1.2 Å³, and has 3 Si at 2.59 to 2.90 Å and 6 Nb at 2.87 to 3.01 Å. On Nb2 it would change the volume by −0.9 Å³, and has 2 Si at 2.58 to 2.70 Å and 6 Nb at 2.65 to 3.05 Å. On Si it would change the volume by +4.5 Å³, and has 9 Nb at 2.61 to 3.13 Å.", "No site between the atoms was calculated. Each cell was relaxed again after the Ti had been pushed 0.3 Å off its place, so that no symmetry could hold it. That gained no more than 0.02 eV. A lower form may still have been missed. Zero-point motion and the entropy of vibrations are left out.", "The remaining notes are on the crystal's structure and ground state.", "Another structure of this formula, a measured one (COD 2106741) in space group P4_2/n, lies 36 meV per atom below the crystal."]}, "run_times": {"this_property": ["Choice of a supercell: 2 s on 16 vCPUs (AMD EPYC).", "r²SCAN single point (16 atoms, 600 k-points): 64 s on 16 vCPUs (AMD EPYC).", "r²SCAN single point, 10 runs: from 50 s (16 atoms, 600 k-points) to 3.6 min (48 atoms, 200 k-points) on 16 vCPUs (AMD EPYC), summing to 22 min.", "r²SCAN relaxation in a fixed cell, 12 runs (48 atoms, 3×3×3 k-mesh): from 41 s (4 steps) to 98 s (7 steps) on 16 vCPUs (AMD EPYC), summing to 12 min.", "Together these used 9.2 vCPU-hours.", "Its runs, timed or not, include those on the perfect crystal, but not any shared ones behind its elements' energies and its competing phases."]}}